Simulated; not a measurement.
{"formula": "Ba2Sc2Bi2S", "space_group": "I4/mmm", "property": "a calculation that gave no result", "of": {"calculation": "magnetocrystalline anisotropy", "settings": {"functional": "r2SCAN", "self-consistent": false}}, "method": {"name": "magnetocrystalline anisotropy, for the crystal as relaxed in r²SCAN+rVV10", "program": "dft"}, "caution": "The crystal's structure or ground state is in some doubt; see the notes after the results.", "structure": {"cell": {"a": 4.948, "c": 17.868}, "sites": [["Ba", "4e", 0, 0, 0.1732], ["Sc", "4c", 0, 0.5, 0], ["Bi", "4e", 0, 0, 0.383], ["S", "2a", 0, 0, 0]], "relaxed_in": "r²SCAN+rVV10", "starting_structure": "a calculated one from the Alexandria database"}, "ground_state": {"method": "r²SCAN+rVV10", "program": "dft", "energy_above_hull_meV_per_atom": 21, "magnetic_order": "ferromagnetic", "kind_of_order_is_decided_in_this_method": false}, "notes_on_the_results": {"notes": ["The anisotropy is not settled, since the spins' response to spin–orbit coupling could not be solved.", "The remaining notes are on the crystal's structure and ground state.", "The magnetic order is undecided, since the lowest states are too close to rank with confidence. DFT often gives a metal weak moments that the real one lacks, so this one's may not be real."]}, "run_times": {"this_calculation": ["r²SCAN single point with force-theorem magnetic anisotropy, stopped by an error (7 atoms, 243 k-points, spin-polarised): 27 s on 16 vCPUs (AMD EPYC)."]}}